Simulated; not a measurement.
{"formula": "TiNbPd", "space_group": "P-3m1", "property": "optical response and colour of a metal", "method": {"name": "r²SCAN", "program": "dft", "known_error": "In our tests on 21 metals, its reflectance near 633 nm missed the measured one by 4 percentage points in the median, but by 19 to 28 in copper, TiN and AuAl₂, and in an earlier test by 38 in VN."}, "notes": ["The spectrum is that of independent particles, without local fields or spin–orbit coupling. The free electrons' damping isn't calculated, but taken as 0.1 eV. The transitions between bands are smeared by 0.1 eV, and their lifetimes, which would smooth peaks and dips, are left out.", "A reflectance is a flat surface's at normal incidence, and the colour is that of its mirror reflection in daylight. They and ε are means over polarisations. The film is free-standing and has that mean ε, and the sunlight is AM1.5G. The sphere is far smaller than the wavelength, and a value for a range is a mean over photon energy.", "The lowest plasmon is taken as the first energy at which ε₁ rises through zero with an ε₂ under 2, or under 5 if that zero is sharp. The strongest peak of energy loss can lie far higher. Over 8 eV ε₁ often grazes zero, so the plasmon can be many eV wide, and another zero could have counted. Its energy hasn't been tested against measurement."], "values": {"unscreened_plasma_energy_of_free_electrons_eV": 4.31, "least_unscreened_plasma_energy_over_polarisations_eV": 3.76, "polarisation_of_plasmon_and_onset": "along c", "lowest_plasmon_eV": 9.49, "interband_onset_eV": null, "reflectance_percent": {"450 nm": 62, "550 nm": 67, "633 nm": 67, "650 nm": 68}, "permittivity_at_633_nm": {"ε1": -9.9, "ε2": 34}, "interband_ε2": {"0.5 eV": 86, "0.75 eV": 63, "1 eV": 61, "1.25 eV": 54, "1.5 eV": 44, "2 eV": 32, "3 eV": 18, "5 eV": 9.1}, "plasmonic_quality_−ε1/ε2_at_633_nm": 0.29, "colour_CIELAB": {"L*": 85, "a*": 0, "b*": 4, "C*": 4}, "sunlight_absorbed_by_an_opaque_piece_percent": 33, "daylight_through_a_10_nm_film_percent": 14, "width_of_hyperbolic_range_eV": 0.0, "absorption_of_a_small_sphere_in_water_um2_per_um3": {"400 to 700 nm": 11, "700 to 1350 nm": 3.0}, "mean_interband_ε2_from_800_to_2500_nm": 59}, "structure": {"cell": {"a": 4.42, "c": 5.697}, "sites": [["Ti", "2c", 0, 0, 0.2442], ["Nb", "2d", "1/3", "2/3", 0.4052], ["Pd", "2d", "1/3", "2/3", 0.9011]], "relaxed_in": "r²SCAN", "starting_structure": "a calculated one from the Alexandria database"}, "ground_state": {"method": "r²SCAN", "program": "dft", "energy_above_hull_meV_per_atom": 67, "magnetic_order": "none"}, "notes_on_the_results": {"notes": ["The free electrons' plasma energy is 4.31 eV (3.8 across c and 5.2 along c). The plasmon is given for light polarised along c, where the crystal conducts best. With the transitions between bands, the lowest plasmon lies at 9.49 eV, where that polarisation's ε₁ rises through zero and ε₂, with the free electrons' part, is 1.8.", "For light polarised along c, the ε₂ of the transitions between bands is already over 1 at 0.3 eV, the lowest energy that is looked at, so no onset is given. A clear window, in which it stays under 1 just above the plasmon, is looked for only where the plasmon lies under 5 eV.", "The absorption of a small sphere of it in water has no strong, clear peak between 0.5 and 5 eV, but rises to 59 μm² per μm³ by 5 eV. The sphere's plasmon needs ε₁ near −3.5 and a small ε₂.", "From 0.74 eV to 1.20 eV, ε₁ is negative for one polarisation and positive for another. But to count as hyperbolic it has to be larger in size than ε₂ in both, and no such range is 0.05 eV wide. Within that stretch it comes nearest at 0.92 eV, where ε is 10 + 65i across c and −10 + 55i along c."]}, "run_times": {"this_property": ["r²SCAN single point with independent-particle optics (6 atoms, 800 k-points, 104 bands, k·p interpolation between the k-points): 1.8 min on 4 vCPUs (Intel Xeon)."]}}